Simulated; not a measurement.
{"formula": "Mg3Sb2", "space_group": "P-3m1", "property": "relaxed structure and ground state", "method": {"name": "PBE0", "program": "dft", "in_general": "The crystal is relaxed with density functional theory in a plane-wave PAW code, using PBE0, a hybrid functional with a quarter of exact exchange, with spin. DFT starts from a learned potential's guess (PET-MAD or PET-OMat) where that lies near the starting structure, and from the starting structure too where the guess goes far. A few collinear magnetic orders are tried wherever a moment survives, and the relaxation keeps the starting symmetry unless such an order lowers it. All this is at 0 K, for perfectly ordered crystals, without zero-point energy, spin–orbit coupling, a Hubbard U or long-range dispersion forces. Here r²SCAN relaxes each crystal first and searches its magnetic orders. PBE0 then relaxes it again on a coarser k-mesh, and its energy is corrected to the usual mesh by the change that r²SCAN shows between the two. In HSE06, where we tested it, that leaves an error of about 2 meV per atom in an insulator, and up to 20 in a metal. Where both functionals give a crystal no moments and a gap of over 0.15 eV, and r²SCAN shows that the coarser mesh displaces its structure, that is corrected in the same way."}, "structure": {"cell": {"a": 4.567, "c": 7.214}, "sites": [["Mg", "1a", 0, 0, 0], ["Mg", "2d", "1/3", "2/3", 0.366], ["Sb", "2d", "1/3", "2/3", 0.7724]], "relaxed_in": "PBE0", "starting_structure": "a measured one from the Crystallography Open Database", "before_relaxation": {"space_group": "P-3m1", "cell": {"a": 4.573, "c": 7.229}, "sites": [["Mg", "1a", 0, 0, 0], ["Mg", "2d", "1/3", "2/3", 0.37], ["Sb", "2d", "1/3", "2/3", 0.765]]}}, "values": {"volume_Å3_per_atom": 26.07, "density_g_per_cm3": 4.03, "formation_energy_eV_per_atom": -0.498, "band_gap_eV": 1.17, "least_direct_gap_eV": 2.35, "magnetic_order": "none"}, "measured": ["Measured at an unlisted temperature: a = 4.573 Å and c = 7.229 Å (Zeitschrift für Physikalische Chemie, Abteilung B: Chemie der Elementarprozesse, Aufbau der Materie 21, 138, 1933; COD 1539534). Cells that old were often given in kX units, and so may be 0.2% too short. The relaxed volume is 0.5% smaller. In the measured cell, the relaxed fractional coordinates put every atom within 0.06 Å of its measured place."], "notes_on_the_results": {"notes": ["Relaxed Mg₃Sb₂: space group P-3m1, 5 atoms in the primitive cell, 26.07 Å³ per atom, 4.03 g/cm³", "Neighbours: Mg1 has 6 Sb at 3.11 Å [octahedron, angles 85 to 95°]. Mg2 has 4 Sb (3 at 2.82 and 1 at 2.93 Å) and 3 Mg at 3.27 Å. Sb has 7 Mg (3 at 2.82, 1 at 2.93 and 3 at 3.11 Å).", "Formation energy: −0.498 eV per atom, from hcp Mg (space group P6_3/mmc) and rhombohedral Sb (space group R-3m).", "Magnetism: no moments.", "r²SCAN had relaxed the crystal to 26.18 Å³ per atom.", "Band gap (PBE0): 1.17 eV, indirect, from Γ to a point near k = (0.44, 0, 0.33). The least direct gap is 2.35 eV, at Γ. On this structure r²SCAN's gap is 0.58 eV, and its least direct gap is 1.75 eV. Here k is in the reciprocal axes of the conventional cell."]}, "run_times": {"this_calculation": ["r²SCAN single point, 4 runs (5 atoms): from 3 s (320 k-points) to 8 s (100 k-points, spin-polarised) on 4 vCPUs, summing to 17 s.", "r²SCAN relaxation (5 atoms, 196 k-points, 5 steps): 11 s on 4 vCPUs (AMD EPYC).", "PBE0 relaxation (5 atoms, 75 k-points, 4 steps): 27 s on 16 vCPUs (AMD EPYC).", "r²SCAN single point with band energies, 3 runs (5 atoms, 240 k-points): from 3 s (bands at 12 k-points) to 6 s (bands at 118 k-points) on 4 vCPUs (AMD EPYC), summing to 13 s.", "PBE0 single point (5 atoms, 144 k-points): 14 s on 16 vCPUs (AMD EPYC).", "PBE0 single point with band energies (5 atoms, 144 k-points, bands at 2 k-points): 14 s on 16 vCPUs (AMD EPYC).", "Together these used 17 vCPU-minutes."]}}